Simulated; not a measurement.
{"pair": "Zr–Tc", "atomic_numbers": [40, 43], "series": ["Short-range repulsion between Zr and another atom", "Short-range repulsion between Tc and another atom"], "about": "The energy of two neutral atoms as they're pushed together, over that of the separate atoms in the same method. It sets how an ion scatters and slows in plasma etching, sputtering and implantation. Each value is that of the lowest electronic state found with the nuclei at rest. A real collision can be too fast to stay in that state, and can eject electrons, and in a solid the neighbours change the last few eV.", "method": "All-electron calculations in PySCF, spin-unrestricted, with scalar relativity (spin-free X2C), Gaussian nuclei, density fitting and no spin–orbit coupling. The basis is Dyall's uncontracted all-electron triple-zeta one, to which we added even-tempered diffuse functions, and d and f functions in its gaps. It has no counterpoise correction. Of the functionals, r²SCAN is the main one, and only ωB97M-V has a term for dispersion.", "search": "At each distance r²SCAN searched the spins and the numbers of filled σ, π, δ and φ orbitals, in the like double-zeta basis, with real orbitals and the symmetry C2v. It moved one electron at a time, tried the neighbouring distances' configurations and orbitals, and tried opposite spins on the two atoms. The other methods ranked up to twelve of its configurations within 2 eV of its lowest, in that basis. Its own lowest few and each of theirs were then run in the triple-zeta basis, where each method gives its lowest. They all start from r²SCAN's orbitals, so they can miss a state that it puts higher or lacks, as where Hartree–Fock would part the two spins further, or slide into another of the same symmetry. No solution's stability was tested, so one may be a saddle point, and too high. For each free atom, up to eight within 2 eV were run in every method. A d-block atom was also run from every high-spin filling of its s and d orbitals, and of their hybrids. Under about 100 eV, Hartree–Fock then made a like search of its own for the pair, and gives the lower of its two results. MP2 and CCSD(T) weren't run on that search's states. Since r²SCAN doesn't keep Tc's d⁵s², every method, with MP2 and CCSD(T), was also run under about 15 eV from the free atoms' Hartree–Fock orbitals, with Tc in that state and any spins opposed, and gives its lowest result.", "correlated_methods": "CCSD(T) is unrestricted MP2 in the triple-zeta basis, plus the difference between CCSD(T) and MP2 in the double-zeta one, without its highest empty orbitals. For the pair it's the lowest over the configurations that are lowest in r²SCAN, ωB97M-V or MP2. A run with an amplitude over 0.6 has broken down, and isn't counted, for the pair or for an atom. CCSD(T) also needs the same Hartree–Fock determinant in both bases. So under 100 eV it isn't given where a jump in the difference between their MP2 correlation energies suggests otherwise, as at about 0.2% of points. MP2 and CCSD(T) correlate the outer 27 of the 83 electrons, and are given only at distances where a gap still lies between those and the rest. In MP2 tests of four heavy pairs that freeze shallow shells, that raised the repulsion by up to 4% at 20 to 110 eV, and by up to 16% at a few eV.", "formulas": "ZBL, Kr–C and Molière aren't calculations of this pair. They're the general screened Coulomb formulas that simulators of sputtering and implantation use, with the last two on Firsov's screening length, as in SDTrimSP's manual (Mutzke et al., report IPP 2019-02).", "numerical_checks": "A sample of 89 pairs was searched again, about twice as widely. Atoms with open d shells are the hardest to search, and there is one such atom in 39 of those pairs, and two in 14. Of the sample's 1845 distances, the second search was over 0.05 eV lower at 5 (at worst by 0.08 eV, for Mg–La at 2.2 Å, or 4% of its energy of 2.11 eV), and the first at 4 (at worst by 0.12 eV, for Br–Zr at 2 Å, or 7.1% of its energy of -1.67 eV). At 24 test geometries of 12 pairs, a much finer grid, exact integrals on the same density, and dropping fewer nearly dependent functions each moved r²SCAN's repulsion by at most 0.004 eV, and at most 0.7%.", "lab_check": "This sort of pair hasn't been checked against measurements, which we have only for pairs of noble gases. Pairs of noble gases missed our check against 26 curves of 14 pairs, which were fitted to the scattering of fast beams between 1954 and 1974, and mostly come from one review (Leonas, Sov. Phys. Usp. 15, 266 (1973)). At the middles of those curves, from 0.4 to 78 eV, r²SCAN's closest approach is off by a mean 5.4% (the mark was 5%, the signed mean is +3.7% and the worst 13%), CCSD(T)'s by 5.4% and the ZBL formula's by 9.7%. In its changes between pairs, of a mean 0.61 Å, r²SCAN is off by 21% (the mark was a third), with the right sign in 219 of the 222 over 0.1 Å.", "doubts": ["CCSD(T) puts the free Zr atom's configuration that is lowest in r²SCAN 0.7 eV over another. So the two methods' curves end in unlike atoms, and r²SCAN's last few eV are less sure, as are the formulas' errors against them.", "Some of these results are doubtful; see the notes after them."], "free_atoms_in_r²SCAN": {"Zr": {"spin": 4, "highest_filled_level_eV": -3.19, "spin_in_other_methods": {"LDA": 2, "ωB97M-V": 2, "Hartree–Fock": 2, "MP2": 2, "CCSD(T)": 2}}, "Tc": {"spin": 5, "highest_filled_level_eV": -3.62}}, "energies_eV": [{"distance_Å": 0.3, "r²SCAN": 10332.4, "LDA": 10305.2, "PBE0": 10325.4, "ωB97M-V": 10331.7, "Hartree–Fock": 10347.3, "MP2": 10343.3, "CCSD(T)": 10344.8, "ZBL": 10580.7, "Kr–C": 10120.6, "Molière": 10720.3}, {"distance_Å": 0.35, "r²SCAN": 7001.7, "LDA": 6978.9, "PBE0": 6996.1, "ωB97M-V": 7001.3, "Hartree–Fock": 7015.5, "ZBL": 7092.2, "Kr–C": 6780.1, "Molière": 7510.1}, {"distance_Å": 0.4, "r²SCAN": 4984.0, "LDA": 4965.9, "PBE0": 4981.4, "ωB97M-V": 4985.1, "Hartree–Fock": 5002.9, "ZBL": 4920.0, "Kr–C": 4689.6, "Molière": 5426.2}, {"distance_Å": 0.45, "r²SCAN": 3499.8, "LDA": 3485.2, "PBE0": 3496.5, "ωB97M-V": 3499.2, "Hartree–Fock": 3508.0, "MP2": 3501.8, "CCSD(T)": 3503.5, "ZBL": 3508.3, "Kr–C": 3328.4, "Molière": 4007.8}, {"distance_Å": 0.5, "r²SCAN": 2511.0, "LDA": 2498.6, "PBE0": 2508.4, "ωB97M-V": 2510.5, "Hartree–Fock": 2519.2, "MP2": 2512.1, "CCSD(T)": 2513.6, "ZBL": 2558.3, "Kr–C": 2413.3, "Molière": 3008.4}, {"distance_Å": 0.6, "r²SCAN": 1404.2, "LDA": 1394.9, "PBE0": 1402.7, "ωB97M-V": 1404.2, "Hartree–Fock": 1412.3, "MP2": 1404.8, "CCSD(T)": 1406.7, "ZBL": 1433.4, "Kr–C": 1335.6, "Molière": 1754.2}, {"distance_Å": 0.7, "r²SCAN": 839.8, "LDA": 832.3, "PBE0": 838.7, "ωB97M-V": 840.0, "Hartree–Fock": 847.8, "MP2": 840.5, "CCSD(T)": 842.5, "ZBL": 846.4, "Kr–C": 779.2, "Molière": 1055.7}, {"distance_Å": 0.8, "r²SCAN": 508.5, "LDA": 502.1, "PBE0": 507.5, "ωB97M-V": 508.7, "Hartree–Fock": 516.3, "MP2": 508.7, "CCSD(T)": 510.9, "ZBL": 519.7, "Kr–C": 472.6, "Molière": 649.3}, {"distance_Å": 0.9, "r²SCAN": 303.0, "LDA": 297.7, "PBE0": 302.1, "ωB97M-V": 303.2, "Hartree–Fock": 310.1, "MP2": 302.6, "CCSD(T)": 304.9, "ZBL": 329.0, "Kr–C": 295.0, "Molière": 405.9}, {"distance_Å": 1.0, "r²SCAN": 179.3, "LDA": 174.9, "PBE0": 178.6, "ωB97M-V": 179.5, "Hartree–Fock": 185.8, "MP2": 178.4, "CCSD(T)": 180.7, "ZBL": 213.6, "Kr–C": 188.1, "Molière": 256.9}, {"distance_Å": 1.1, "r²SCAN": 105.8, "LDA": 101.9, "PBE0": 105.2, "ωB97M-V": 106.0, "Hartree–Fock": 112.2, "MP2": 104.5, "CCSD(T)": 106.9, "ZBL": 141.7, "Kr–C": 121.9, "Molière": 164.3}, {"distance_Å": 1.2, "r²SCAN": 61.52, "LDA": 57.94, "PBE0": 60.98, "ωB97M-V": 61.77, "Hartree–Fock": 67.99, "MP2": 59.76, "CCSD(T)": 62.41, "ZBL": 95.9, "Kr–C": 80.02, "Molière": 105.9}, {"distance_Å": 1.3, "r²SCAN": 34.39, "LDA": 30.94, "PBE0": 33.93, "ωB97M-V": 34.71, "Hartree–Fock": 41.08, "MP2": 32.14, "CCSD(T)": 35.08, "ZBL": 66.05, "Kr–C": 53.03, "Molière": 68.76}, {"distance_Å": 1.4, "r²SCAN": 17.68, "LDA": 14.28, "PBE0": 17.29, "ωB97M-V": 18.08, "Hartree–Fock": 24.63, "MP2": 14.98, "CCSD(T)": 18.25, "ZBL": 46.23, "Kr–C": 35.41, "Molière": 44.91}, {"distance_Å": 1.5, "r²SCAN": 7.502, "LDA": 4.152, "PBE0": 7.208, "ωB97M-V": 8.008, "Hartree–Fock": 14.66, "MP2": 4.713, "CCSD(T)": 7.858, "ZBL": 32.84, "Kr–C": 23.8, "Molière": 29.48}, {"distance_Å": 1.6, "r²SCAN": 1.534, "LDA": -1.78, "PBE0": 1.344, "ωB97M-V": 2.122, "Hartree–Fock": 8.916, "MP2": -1.596, "CCSD(T)": 1.775, "ZBL": 23.65, "Kr–C": 16.08, "Molière": 19.44}, {"distance_Å": 1.8, "r²SCAN": -3.283, "LDA": -6.544, "PBE0": -3.272, "ωB97M-V": -2.508, "Hartree–Fock": 3.718, "MP2": -7.001, "CCSD(T)": -3.181, "ZBL": 12.7, "Kr–C": 7.433, "Molière": 8.549}, {"distance_Å": 2.0, "r²SCAN": -4.282, "LDA": -7.233, "PBE0": -4.164, "ωB97M-V": -3.343, "Hartree–Fock": 1.584, "MP2": -5.962, "CCSD(T)": -3.775, "ZBL": 7.098, "Kr–C": 3.482, "Molière": 3.806}], "closest_approach": {"about": "The turning point of a head-on collision with that energy in the centre-of-mass frame, by interpolating each method's energies.", "values": [{"energy_eV": 1, "distance_Å": {"r²SCAN": 1.614, "LDA": 1.545, "PBE0": 1.609, "ωB97M-V": 1.63, "MP2": 1.551, "CCSD(T)": 1.619, "ZBL": 2.749, "Kr–C": 2.335, "Molière": 2.336}, "formulas'_errors_in_%_of_r²SCAN's_distance": {"ZBL": 70.4, "Kr–C": 44.7, "Molière": 44.7}, "of_the_methods_but_Hartree–Fock": {"spread_in_%_of_r²SCAN's_distance": 5.3, "against_ZBL": "all stop the atoms closer together"}}, {"energy_eV": 3, "distance_Å": {"r²SCAN": 1.568, "LDA": 1.516, "PBE0": 1.564, "ωB97M-V": 1.58, "Hartree–Fock": 1.85, "MP2": 1.522, "CCSD(T)": 1.574, "ZBL": 2.317, "Kr–C": 2.04, "Molière": 2.059}, "formulas'_errors_in_%_of_r²SCAN's_distance": {"ZBL": 47.7, "Kr–C": 30.1, "Molière": 31.3}, "of_the_methods_but_Hartree–Fock": {"spread_in_%_of_r²SCAN's_distance": 4.1, "against_ZBL": "all stop the atoms closer together"}}, {"energy_eV": 10, "distance_Å": {"r²SCAN": 1.47, "LDA": 1.436, "PBE0": 1.467, "ωB97M-V": 1.476, "Hartree–Fock": 1.576, "MP2": 1.442, "CCSD(T)": 1.475, "ZBL": 1.881, "Kr–C": 1.723, "Molière": 1.762}, "formulas'_errors_in_%_of_r²SCAN's_distance": {"ZBL": 27.9, "Kr–C": 17.2, "Molière": 19.8}, "of_the_methods_but_Hartree–Fock": {"spread_in_%_of_r²SCAN's_distance": 2.7, "against_ZBL": "all stop the atoms closer together"}}, {"energy_eV": 30, "distance_Å": {"r²SCAN": 1.322, "LDA": 1.305, "PBE0": 1.32, "ωB97M-V": 1.324, "Hartree–Fock": 1.362, "MP2": 1.31, "CCSD(T)": 1.325, "ZBL": 1.527, "Kr–C": 1.442, "Molière": 1.496}, "formulas'_errors_in_%_of_r²SCAN's_distance": {"ZBL": 15.5, "Kr–C": 9.0, "Molière": 13.2}, "of_the_methods_but_Hartree–Fock": {"spread_in_%_of_r²SCAN's_distance": 1.6, "against_ZBL": "all stop the atoms closer together"}}, {"energy_eV": 100, "distance_Å": {"r²SCAN": 1.111, "LDA": 1.103, "PBE0": 1.109, "ωB97M-V": 1.111, "Hartree–Fock": 1.123, "MP2": 1.108, "CCSD(T)": 1.113, "ZBL": 1.189, "Kr–C": 1.147, "Molière": 1.213}, "formulas'_errors_in_%_of_r²SCAN's_distance": {"ZBL": 7.1, "Kr–C": 3.3, "Molière": 9.2}, "of_the_methods_but_Hartree–Fock": {"spread_in_%_of_r²SCAN's_distance": 0.8, "against_ZBL": "all stop the atoms closer together"}}, {"energy_eV": 300, "distance_Å": {"r²SCAN": 0.902, "LDA": 0.899, "PBE0": 0.901, "ωB97M-V": 0.902, "Hartree–Fock": 0.906, "MP2": 0.902, "CCSD(T)": 0.903, "ZBL": 0.921, "Kr–C": 0.896, "Molière": 0.966}, "formulas'_errors_in_%_of_r²SCAN's_distance": {"ZBL": 2.1, "Kr–C": -0.6, "Molière": 7.1}, "of_the_methods_but_Hartree–Fock": {"spread_in_%_of_r²SCAN's_distance": 0.5, "against_ZBL": "all stop the atoms closer together"}}, {"energy_eV": 1000, "distance_Å": {"r²SCAN": 0.665, "LDA": 0.664, "PBE0": 0.665, "ωB97M-V": 0.665, "Hartree–Fock": 0.667, "MP2": 0.666, "CCSD(T)": 0.666, "ZBL": 0.667, "Kr–C": 0.653, "Molière": 0.711}, "formulas'_errors_in_%_of_r²SCAN's_distance": {"ZBL": 0.3, "Kr–C": -1.9, "Molière": 6.8}, "of_the_methods_but_Hartree–Fock": {"spread_in_%_of_r²SCAN's_distance": 0.3, "against_ZBL": "all stop the atoms closer together"}}, {"energy_eV": 3000, "distance_Å": {"r²SCAN": 0.4727, "LDA": 0.4721, "PBE0": 0.4726, "ωB97M-V": 0.4727, "Hartree–Fock": 0.4731, "MP2": 0.4731, "CCSD(T)": 0.4732, "ZBL": 0.4744, "Kr–C": 0.4658, "Molière": 0.501}, "formulas'_errors_in_%_of_r²SCAN's_distance": {"ZBL": 0.3, "Kr–C": -1.5, "Molière": 5.9}, "of_the_methods_but_Hartree–Fock": {"spread_in_%_of_r²SCAN's_distance": 0.2, "against_ZBL": "all stop the atoms closer together"}}]}, "momentum_transfer_cross_section": {"about": "The classical scattering integral of 1 − cos θ over the impact area, at that energy in the centre-of-mass frame, by our own quadrature. A calculated curve counts only where it's positive, so the pair's attraction is left out. The nuclear stopping is the energy that the moving atom loses to one at rest, integrated over the impact area, and so is that area times half its loss in a head-on collision. It's for the elements' mean masses, and leaves out electronic stopping.", "values": [{"energy_eV": 100, "area_Å²": {"r²SCAN": 4.38, "LDA": 4.31, "PBE0": 4.36, "ωB97M-V": 4.38, "MP2": 4.35, "CCSD(T)": 4.39, "ZBL": 5.16, "Kr–C": 4.75, "Molière": 5.25}, "formulas'_errors_in_%_of_r²SCAN's_area": {"ZBL": 17.9, "Kr–C": 8.6, "Molière": 19.9}, "nuclear_stopping": {"Zr on Tc": {"energy_in_the_laboratory_eV": 193, "eV_Å²": {"r²SCAN": 422.0, "ZBL": 498.0}}, "Tc on Zr": {"energy_in_the_laboratory_eV": 207, "eV_Å²": {"r²SCAN": 453.0, "ZBL": 534.0}}}}, {"energy_eV": 300, "area_Å²": {"r²SCAN": 2.97, "LDA": 2.95, "PBE0": 2.97, "ωB97M-V": 2.97, "MP2": 2.97, "CCSD(T)": 2.98, "ZBL": 3.17, "Kr–C": 2.99, "Molière": 3.42}, "formulas'_errors_in_%_of_r²SCAN's_area": {"ZBL": 6.5, "Kr–C": 0.7, "Molière": 15.3}, "nuclear_stopping": {"Zr on Tc": {"energy_in_the_laboratory_eV": 580, "eV_Å²": {"r²SCAN": 860.0, "ZBL": 916.0}}, "Tc on Zr": {"energy_in_the_laboratory_eV": 622, "eV_Å²": {"r²SCAN": 923.0, "ZBL": 983.0}}}}, {"energy_eV": 1000, "area_Å²": {"r²SCAN": 1.72, "LDA": 1.71, "PBE0": 1.72, "ωB97M-V": 1.72, "MP2": 1.73, "CCSD(T)": 1.73, "ZBL": 1.72, "Kr–C": 1.65, "Molière": 1.95}, "formulas'_errors_in_%_of_r²SCAN's_area": {"ZBL": 0.0, "Kr–C": -4.4, "Molière": 13.0}, "nuclear_stopping": {"Zr on Tc": {"energy_in_the_laboratory_eV": 1932, "eV_Å²": {"r²SCAN": 1660.0, "ZBL": 1660.0}}, "Tc on Zr": {"energy_in_the_laboratory_eV": 2073, "eV_Å²": {"r²SCAN": 1780.0, "ZBL": 1780.0}}}}, {"energy_eV": 3000, "area_Å²": {"r²SCAN": 0.903, "LDA": 0.9, "PBE0": 0.903, "ωB97M-V": 0.903, "MP2": 0.904, "CCSD(T)": 0.904, "ZBL": 0.908, "Kr–C": 0.873, "Molière": 1.03}, "formulas'_errors_in_%_of_r²SCAN's_area": {"ZBL": 0.5, "Kr–C": -3.4, "Molière": 13.8}, "nuclear_stopping": {"Zr on Tc": {"energy_in_the_laboratory_eV": 5795, "eV_Å²": {"r²SCAN": 2610.0, "ZBL": 2630.0}}, "Tc on Zr": {"energy_in_the_laboratory_eV": 6220, "eV_Å²": {"r²SCAN": 2810.0, "ZBL": 2820.0}}}}]}, "electronic_states": {"about": "In r²SCAN. The screening is the energy as a share of the bare nuclei's repulsion. The spin is the excess of electrons with one spin over those with the other, or 2S. Where S² is well over S(S + 1), the determinant mixes several spin states, and its spin needn't be the true ground state's. Other methods' spins are given where their lowest configuration's differs. A dipole is positive if the second atom's end is. The next configuration's energy is over the lowest's, and is given only where one that was run lies within 1 eV. It has to differ in its numbers of σ, π, δ or φ electrons, or of doubly filled orbitals.", "values": [{"distance_Å": 0.3, "screening": 0.125, "electrons": "31 σ, 36 π, 12 δ, 4 φ", "spin": 1, "S²": 0.76, "highest_filled_level_eV": -2.77, "dipole_D": 1.24, "next_configuration_eV": 0.69, "starts_tried": 7}, {"distance_Å": 0.35, "screening": 0.0989, "electrons": "31 σ, 36 π, 12 δ, 4 φ", "spin": 1, "S²": 0.76, "highest_filled_level_eV": -2.92, "dipole_D": 1.74, "starts_tried": 19}, {"distance_Å": 0.4, "screening": 0.0805, "electrons": "33 σ, 36 π, 12 δ, 2 φ", "spin": 1, "S²": 1.75, "highest_filled_level_eV": -2.23, "dipole_D": -2.66, "spin_in_other_methods": {"LDA": 3, "PBE0": 3, "ωB97M-V": 3, "Hartree–Fock": 3}, "next_configuration_eV": 0.76, "starts_tried": 23}, {"distance_Å": 0.45, "screening": 0.0636, "electrons": "34 σ, 37 π, 12 δ", "spin": 1, "S²": 1.5, "highest_filled_level_eV": -2.47, "dipole_D": -0.16, "spin_in_other_methods": {"Hartree–Fock": 3}, "next_configuration_eV": 0.11, "starts_tried": 23}, {"distance_Å": 0.5, "screening": 0.0507, "electrons": "35 σ, 36 π, 12 δ", "spin": 1, "S²": 0.76, "highest_filled_level_eV": -2.93, "dipole_D": -0.03, "next_configuration_eV": 0.71, "starts_tried": 15}, {"distance_Å": 0.6, "screening": 0.034, "electrons": "35 σ, 36 π, 12 δ", "spin": 1, "S²": 0.76, "highest_filled_level_eV": -2.42, "dipole_D": -1.95, "next_configuration_eV": 0.61, "starts_tried": 11}, {"distance_Å": 0.7, "screening": 0.0237, "electrons": "35 σ, 36 π, 12 δ", "spin": 1, "S²": 0.76, "highest_filled_level_eV": -2.19, "dipole_D": -2.58, "next_configuration_eV": 0.54, "starts_tried": 8}, {"distance_Å": 0.8, "screening": 0.0164, "electrons": "35 σ, 36 π, 12 δ", "spin": 1, "S²": 0.76, "highest_filled_level_eV": -2.47, "dipole_D": -1.28, "starts_tried": 6}, {"distance_Å": 0.9, "screening": 0.011, "electrons": "35 σ, 36 π, 12 δ", "spin": 1, "S²": 0.76, "highest_filled_level_eV": -2.75, "dipole_D": -1.19, "starts_tried": 6}, {"distance_Å": 1.0, "screening": 0.00724, "electrons": "35 σ, 36 π, 12 δ", "spin": 1, "S²": 0.75, "highest_filled_level_eV": -2.81, "dipole_D": -1.74, "starts_tried": 6}, {"distance_Å": 1.1, "screening": 0.0047, "electrons": "35 σ, 36 π, 12 δ", "spin": 1, "S²": 0.75, "highest_filled_level_eV": -2.81, "dipole_D": -2.21, "starts_tried": 6}, {"distance_Å": 1.2, "screening": 0.00298, "electrons": "35 σ, 36 π, 12 δ", "spin": 1, "S²": 0.75, "highest_filled_level_eV": -2.83, "dipole_D": -2.4, "starts_tried": 17}, {"distance_Å": 1.3, "screening": 0.00181, "electrons": "35 σ, 36 π, 12 δ", "spin": 1, "S²": 0.75, "highest_filled_level_eV": -2.91, "dipole_D": -2.29, "starts_tried": 17}, {"distance_Å": 1.4, "screening": 0.000999, "electrons": "35 σ, 36 π, 12 δ", "spin": 1, "S²": 0.75, "highest_filled_level_eV": -3.03, "dipole_D": -1.99, "starts_tried": 26}, {"distance_Å": 1.5, "screening": 0.000454, "electrons": "35 σ, 36 π, 12 δ", "spin": 1, "S²": 0.75, "highest_filled_level_eV": -3.2, "dipole_D": -1.63, "starts_tried": 30}, {"distance_Å": 1.6, "screening": 9.91e-05, "electrons": "35 σ, 36 π, 12 δ", "spin": 1, "S²": 0.75, "highest_filled_level_eV": -3.39, "dipole_D": -1.34, "starts_tried": 31}, {"distance_Å": 1.8, "screening": -0.000239, "electrons": "35 σ, 36 π, 12 δ", "spin": 1, "S²": 0.75, "highest_filled_level_eV": -3.71, "dipole_D": -0.97, "next_configuration_eV": 0.45, "starts_tried": 44}, {"distance_Å": 2.0, "screening": -0.000346, "electrons": "36 σ, 36 π, 11 δ", "spin": 1, "S²": 1.09, "highest_filled_level_eV": -4.17, "dipole_D": -1.28, "next_configuration_eV": 0.6, "starts_tried": 34}]}, "convergence_with_the_basis": [{"distance_Å": 0.45, "r²SCAN_eV": {"double_zeta": 3515.2, "triple_zeta": 3499.8, "quadruple_zeta": 3494.2}, "triple_over_quadruple_in_%": 0.2}, {"distance_Å": 0.9, "r²SCAN_eV": {"double_zeta": 303.8, "triple_zeta": 303.0, "quadruple_zeta": 301.6}, "triple_over_quadruple_in_%": 0.5}, {"distance_Å": 1.3, "r²SCAN_eV": {"double_zeta": 34.74, "triple_zeta": 34.39, "quadruple_zeta": 34.09}, "triple_over_quadruple_in_%": 0.9}, {"distance_Å": 1.6, "r²SCAN_eV": {"double_zeta": 1.692, "triple_zeta": 1.534, "quadruple_zeta": 1.463}, "triple_over_quadruple_in_%": 4.9}], "against_VASP": {"about": "How close VASP's PAW files can come. These are other runs than those above: r²SCAN without spin and with Fermi smearing of 0.3 eV, for the pair and its atoms, so that both codes treat spin and occupations alike. The values are free energies. VASP had its PBE-made files, a cubic box of 11 Å and the stated cutoff. Its error is against PySCF with all electrons, and includes those of its frozen cores, its overlapping spheres, its cutoff and its box, and that of PySCF's basis. The box's reached 3.5% in tests with Cs, at 3 eV. VASP's error is given as a percentage only where the all-electron repulsion is over 3 eV. A null is a run that didn't converge or finish, as VASP's may not where its spheres overlap far.", "values": [{"distance_Å": 1.0, "all_electrons_eV": 175.9, "VASP_eV": {"Zr_sv and Tc at 400 eV": 69.37, "Zr_sv and Tc_pv at 400 eV": 154.8, "Zr_sv_GW and Tc_sv_GW at 900 eV": 181.7}, "error_in_%": {"Zr_sv and Tc at 400 eV": -60.6, "Zr_sv and Tc_pv at 400 eV": -12.0, "Zr_sv_GW and Tc_sv_GW at 900 eV": 3.3}}, {"distance_Å": 1.1, "all_electrons_eV": 102.4, "VASP_eV": {"Zr_sv and Tc at 400 eV": 42.03, "Zr_sv and Tc_pv at 400 eV": 94.15, "Zr_sv_GW and Tc_sv_GW at 900 eV": 106.5}, "error_in_%": {"Zr_sv and Tc at 400 eV": -59.0, "Zr_sv and Tc_pv at 400 eV": -8.1, "Zr_sv_GW and Tc_sv_GW at 900 eV": 4.0}}, {"distance_Å": 1.2, "all_electrons_eV": 58.14, "VASP_eV": {"Zr_sv and Tc at 400 eV": 27.28, "Zr_sv and Tc_pv at 400 eV": 55.35, "Zr_sv_GW and Tc_sv_GW at 900 eV": 60.16}, "error_in_%": {"Zr_sv and Tc at 400 eV": -53.1, "Zr_sv and Tc_pv at 400 eV": -4.8, "Zr_sv_GW and Tc_sv_GW at 900 eV": 3.5}}, {"distance_Å": 1.3, "all_electrons_eV": 31.01, "VASP_eV": {"Zr_sv and Tc at 400 eV": 17.3, "Zr_sv and Tc_pv at 400 eV": 30.31, "Zr_sv_GW and Tc_sv_GW at 900 eV": 31.85}, "error_in_%": {"Zr_sv and Tc at 400 eV": -44.2, "Zr_sv and Tc_pv at 400 eV": -2.3, "Zr_sv_GW and Tc_sv_GW at 900 eV": 2.7}}, {"distance_Å": 1.4, "all_electrons_eV": 14.29, "VASP_eV": {"Zr_sv and Tc at 400 eV": 8.878, "Zr_sv and Tc_pv at 400 eV": 14.24, "Zr_sv_GW and Tc_sv_GW at 900 eV": 14.56}, "error_in_%": {"Zr_sv and Tc at 400 eV": -37.9, "Zr_sv and Tc_pv at 400 eV": -0.3, "Zr_sv_GW and Tc_sv_GW at 900 eV": 1.9}}, {"distance_Å": 1.5, "all_electrons_eV": 4.12, "VASP_eV": {"Zr_sv and Tc at 400 eV": 2.203, "Zr_sv and Tc_pv at 400 eV": 4.231, "Zr_sv_GW and Tc_sv_GW at 900 eV": 4.143}, "error_in_%": {"Zr_sv and Tc at 400 eV": -46.5, "Zr_sv and Tc_pv at 400 eV": 2.7, "Zr_sv_GW and Tc_sv_GW at 900 eV": 0.6}}, {"distance_Å": 1.6, "all_electrons_eV": -1.853, "VASP_eV": {"Zr_sv and Tc at 400 eV": -2.385, "Zr_sv and Tc_pv at 400 eV": -1.693, "Zr_sv_GW and Tc_sv_GW at 900 eV": -1.904}}, {"distance_Å": 1.8, "all_electrons_eV": -6.815, "VASP_eV": {"Zr_sv and Tc at 400 eV": -6.655, "Zr_sv and Tc_pv at 400 eV": -6.649, "Zr_sv_GW and Tc_sv_GW at 900 eV": -6.856}}, {"distance_Å": 2.0, "all_electrons_eV": -7.702, "VASP_eV": {"Zr_sv and Tc at 400 eV": -7.596, "Zr_sv and Tc_pv at 400 eV": -7.641, "Zr_sv_GW and Tc_sv_GW at 900 eV": -7.722}}, {"distance_Å": 2.2, "all_electrons_eV": -7.178, "VASP_eV": {"Zr_sv and Tc at 400 eV": -7.151, "Zr_sv and Tc_pv at 400 eV": -7.169, "Zr_sv_GW and Tc_sv_GW at 900 eV": -7.183}}]}, "notes_on_the_results": {"doubts": ["r²SCAN's lowest free Tc atom has a hybrid of s and dz², where Hartree–Fock's and CCSD(T)'s is d⁵s². So their curves end in unlike atoms, and r²SCAN's last few eV are less sure, as are the formulas' errors against them.", "At 0.45, 0.5, 1.5, 1.6, 1.8, 2 Å a coupled-cluster amplitude is over 0.25, so one determinant describes the pair poorly, and MP2 and CCSD(T) are less sure there.", "At 1.4, 1.5, 1.6, 1.8, 2 Å MP2 is over 1.5 eV and over 10% from CCSD(T), so its second order isn't enough there."]}, "run_times": ["a free atom's levels in PySCF, in r²SCAN and then Hartree–Fock, to choose its frozen core, 2 runs (1 atoms): 6 to 7 s each on 16 vCPUs (AMD EPYC).", "all-electron runs of a free atom in PySCF: a search of its configurations in r²SCAN, and then LDA, PBE0, ωB97M-V, Hartree–Fock, MP2 and CCSD(T), 2 runs (1 atoms): 128 to 171 s each on 16 vCPUs (AMD EPYC, Intel Xeon).", "all-electron runs of the pair at each distance in PySCF: a search of its configurations in r²SCAN, and then LDA, PBE0, ωB97M-V, Hartree–Fock, MP2 and CCSD(T) (2 atoms): 7,974 s on 32 vCPUs (AMD EPYC).", "a search of the pair's configurations, in all-electron Hartree–Fock in PySCF (2 atoms): 4,015 s on 16 vCPUs (AMD EPYC).", "all-electron runs of a free atom in PySCF, from each high-spin filling of its s and d orbitals: r²SCAN, LDA, PBE0, ωB97M-V, Hartree–Fock, MP2 and CCSD(T), 2 runs (1 atoms): 260 to 650 s each on 16 vCPUs (AMD EPYC, Intel Xeon).", "all-electron runs of the pair in PySCF, in each method, from its free atoms' Hartree–Fock orbitals (2 atoms): 3,010 s on 16 vCPUs (AMD EPYC).", "all-electron r²SCAN single points without spin in PySCF, of the pair and its atoms (2 atoms): 272 s on 16 vCPUs (AMD EPYC)."]}